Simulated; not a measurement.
{"formula": "ZrNb2C2", "space_group": "Immm", "property": "surface energy and work function", "of": {"face": "(1 0 3)", "termination": "Nb, with ZrC2 at 0.14 Å beneath it as cut"}, "method": {"name": "r²SCAN on a slab", "program": "dft", "known_error": "In our r²SCAN tests, work functions were 0.2 eV too low on average and up to 0.7 (37 faces of 16 crystals), and five elements' mean surface energies within 21% of measurement; compounds' are untested."}, "notes": ["The surface stress is rough: in our test on one face of a metal, it went from 0.8 to 1.9 N/m with the mesh and the thickness.", "The cut breaks 19.7 Zr–Nb (3.13 to 3.30 Å), 13.1 Nb–Nb (3.00 to 3.25 Å), 6.6 Nb–C (2.18 Å), 6.6 Zr–C (2.33 Å) and 3.3 Zr–Zr (3.25 Å) bonds per nm², for the two new faces together.", "The slab is bare and stoichiometric. A learned potential (PET-OMat) chose its cut and starting positions, from which r²SCAN relaxed it. A reconstruction may have been missed, and no other thickness was tried."], "values": {"surface_energy_J_per_m2": 2.15, "work_function_eV": 3.81, "tensile_surface_stress_averaged_over_directions_N_per_m": 2.9, "outer_atoms_move_out_from_slab_middle_A": {"Nb": -0.21}}, "structure": {"cell": {"a": 3.249, "b": 4.37, "c": 9.975}, "sites": [["Zr", "2a", 0, 0, 0], ["Nb", "4i", 0, 0, 0.3136], ["C", "4j", 0.5, 0, 0.1678]], "relaxed_in": "r²SCAN", "starting_structure": "a calculated one from the Alexandria database", "slab": {"atoms": 30, "thickness_A": 13.9, "surface_cell": {"a": 4.37, "b": 7.31, "gamma": 107.4}}}, "ground_state": {"method": "r²SCAN", "program": "dft", "energy_above_hull_meV_per_atom": 19, "magnetic_order": "none"}, "run_times": {"this_property": ["The learned potential PET-OMat, first guess at the structure, which DFT may not use (5 atoms): 13 s on 4 vCPUs (Intel Xeon).", "The learned potential PET-OMat, screening and relaxations of candidate slabs, 3 runs (at most 112 atoms): from 25 s (1 face) to 2.1 min (14 faces) on 16 vCPUs (AMD EPYC), summing to 3.1 min.", "r²SCAN relaxation in a fixed cell, 2 runs (cell with vacuum): 96 s (30 atoms, 45 k-points, 5 steps) and 1.9 min (20 atoms, 84 k-points, 6 steps) on 4 vCPUs.", "r²SCAN relaxation in a fixed cell, 2 runs (cell with vacuum): 19 s (15 atoms, 108 k-points, 5 steps) and 24 s (30 atoms, 54 k-points, 4 steps) on 16 vCPUs (AMD EPYC).", "r²SCAN single point, 6 runs: from 33 s (5 atoms, 2,873 k-points) to 2.8 min (20 atoms, 170 k-points, cell with vacuum) on 4 vCPUs, summing to 10 min.", "r²SCAN single point, 2 runs (cell with vacuum): 20 s (15 atoms, 221 k-points) and 37 s (30 atoms, 117 k-points) on 16 vCPUs (AMD EPYC).", "Together these used 2.2 vCPU-hours.", "These runs were for 4 cuts of its faces together."]}}